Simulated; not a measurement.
{"material": "amorphous Al₆₁Ti₂₄Hf₁₅ oxide", "family": "amorphous high-κ oxides", "design": {"base": "Al", "second": "Ti", "second_percent": 24, "third": "Hf", "third_percent": 15, "fourth": null, "fourth_percent": 0, "nitrogen": 0}, "nominal_atomic_percent": {"Al": 22.63, "Hf": 5.57, "O": 62.89, "Ti": 8.91}, "method": "One cell of this glass, which learned potentials quenched from the melt and DFT then relaxed. One cell's values scatter about the glass's. Springs kept the hot anions from pairing. So fast a quench leaves more disorder than a real glass has, and the composition may really crystallise or unmix. VASP then calculated the cells in r²SCAN+rVV10 at one k-point, without spin. A cell counts as relaxed if no force is over 0.15 eV/Å. A learned potential proposes how the ions follow a strain or a field, and directions in which it slides are pinned. That can leave one cell's modulus a fifth too high. The moduli are Voigt's averages, an upper bound. Neighbours are counted within 1.32 times the cation's usual distance to its three nearest anions, and their means are over the cations. The mean bond length averages each kind of bond's median. The formation energy is from the elements' crystals and molecules, whose runs had their own cutoff and k-meshes, with no correction. The electrons' responses are plain r²SCAN's. The spectrum is of independent electrons on a finer mesh, with the empty bands raised by HSE06's shift. Tauc's line is fitted where α is 30,000 to 200,000 per cm, and no gap is given where it ends well below the cells' lowest transitions. The index is at 633 nm, from ε∞ in a finite field, with that spectrum's dispersion.", "check_against_measurements": {"summary": "Against measurements on dense films and bulk glasses of oxides and oxynitrides, this method's mean error, and its root-mean-square error in a change, were: density 1% low and 5% (45 cases); Young's modulus 18% low and 21% (29 cases); index 1% high and 3% (34 cases); dielectric constant κ 3% low and 37% (76 cases); Tauc gap 13% low and 23% (31 cases, and 1 with no value). Over amorphous materials of all sorts, they were 1% high and 2% for 50 bond lengths, and 1% high and 13% for 53 coordination numbers. No formation energy or thermal conductivity was compared.", "properties": {"density": {"bar": "met", "least_change_taken_as_resolved": "12%"}, "Young's modulus": {"bar": "missed, with an error in a change of 21% (23% among films), against a bar of 11% and 64% for predicting no change", "least_change_taken_as_resolved": "26%"}, "refractive index": {"bar": "missed, with an error in a change of 4.1% among films, against a bar of 3.5% and 19% for predicting no change", "least_change_taken_as_resolved": "7%"}, "dielectric constant κ": {"bar": "missed, with an error in a change of 37% (45% among films), against a bar of 15% and 90% for predicting no change", "least_change_taken_as_resolved": "57%"}, "Tauc gap": {"bar": "missed, with an error in a change of 23%, against a bar of 9% and 39% for predicting no change", "least_change_taken_as_resolved": "26%"}, "mean bond length": {"bar": "missed, with an error in a change of 2.7% among films, against a bar of 2% and 22% for predicting no change", "least_change_taken_as_resolved": "4%"}, "mean coordination number": {"bar": "missed, with an error in a change of 13% (15% among films), against a bar of 10% and 69% for predicting no change", "least_change_taken_as_resolved": "17%"}}}, "atoms_in_the_cell": {"Al": 22, "Hf": 5, "O": 61, "Ti": 9}, "density_g_per_cm3": 4.594, "youngs_modulus_gpa": 160.837, "mean_coordination": 5.194, "mean_bond_length_angstrom": 1.91, "formation_energy_ev_per_atom": -3.32, "bulk_modulus_gpa": 138.775, "shear_modulus_gpa": 61.537, "failures": [], "structure_from_the_learned_potential": {"cubic_cell_side_angstrom": 10.151, "positions_angstrom": {"Al": [[1.646, 9.0, 3.612], [4.624, 3.494, 2.404], [0.714, 1.65, 5.268], [6.469, 1.044, 2.84], [5.154, 0.539, 7.615], [1.109, 0.055, 8.526], [3.201, 2.267, 9.823], [8.556, 3.042, 4.372], [2.175, 6.921, 6.459], [3.933, 1.685, 4.782], [3.621, 9.043, 5.435], [5.54, 6.939, 6.276], [0.143, 8.966, 5.869], [7.134, 0.01, 0.048], [6.157, 5.57, 9.28], [1.712, 8.03, 1.065], [4.44, 8.599, 2.65], [6.706, 5.175, 4.574], [6.116, 2.426, 9.915], [7.292, 8.449, 7.546], [2.937, 6.152, 3.471], [2.829, 3.6, 6.991]], "Hf": [[4.474, 8.056, 9.484], [7.398, 8.635, 4.448], [8.363, 1.163, 7.406], [1.601, 3.145, 2.606], [9.832, 2.298, 9.953]], "O": [[1.885, 8.521, 5.397], [6.418, 1.698, 6.907], [0.955, 9.403, 1.969], [6.091, 8.732, 6.151], [7.6, 2.605, 2.856], [1.302, 2.927, 6.526], [5.361, 5.178, 6.032], [0.137, 2.969, 4.014], [5.817, 3.624, 0.993], [9.334, 3.055, 8.066], [3.883, 7.4, 6.013], [4.174, 0.44, 6.014], [1.725, 5.968, 4.856], [1.844, 7.393, 2.789], [5.856, 9.472, 3.298], [9.72, 7.044, 0.758], [0.512, 7.571, 7.114], [6.796, 9.933, 8.396], [0.053, 1.719, 1.732], [3.353, 9.557, 3.711], [7.727, 1.783, 9.576], [1.201, 3.679, 0.468], [3.19, 3.692, 8.731], [4.159, 2.955, 6.102], [2.106, 5.208, 7.187], [8.511, 9.576, 1.038], [9.583, 7.692, 4.552], [8.349, 4.948, 3.583], [1.2, 8.706, 9.522], [9.553, 5.123, 5.887], [1.914, 6.277, 0.458], [0.372, 0.009, 4.277], [6.087, 7.002, 8.054], [9.592, 0.502, 8.915], [0.587, 5.054, 2.597], [6.256, 8.504, 0.321], [9.03, 1.83, 5.67], [6.115, 1.005, 1.093], [7.231, 3.686, 5.438], [8.515, 9.307, 6.387], [3.178, 4.441, 3.021], [8.453, 7.82, 8.751], [4.072, 9.472, 8.285], [0.176, 5.458, 8.843], [7.657, 7.555, 2.707], [4.435, 7.022, 3.361], [3.537, 8.541, 1.05], [5.862, 4.689, 3.124], [2.302, 1.927, 4.217], [8.864, 3.995, 0.752], [8.056, 0.255, 3.551], [4.744, 1.701, 9.036], [6.283, 3.991, 8.501], [4.502, 5.892, 9.823], [1.724, 1.44, 9.384], [3.359, 2.535, 1.405], [2.924, 7.134, 8.319], [7.025, 6.753, 5.215], [7.163, 5.896, 0.539], [0.852, 0.274, 6.773], [5.087, 2.061, 3.514]], "Ti": [[2.784, 5.55, 9.17], [5.909, 3.533, 6.714], [9.578, 0.172, 2.41], [0.199, 4.344, 7.246], [7.362, 4.283, 1.985], [0.177, 5.214, 0.815], [0.002, 7.361, 8.87], [10.07, 5.951, 4.279], [7.853, 7.598, 1.0]]}}, "structure_relaxed_by_dft": {"cubic_cell_side_angstrom": 10.15, "positions_angstrom": {"Al": [[1.635, 8.989, 3.611], [4.617, 3.489, 2.41], [0.712, 1.66, 5.266], [6.464, 1.038, 2.836], [5.15, 0.545, 7.611], [1.121, 0.053, 8.526], [3.205, 2.264, 9.824], [8.546, 3.027, 4.366], [2.176, 6.919, 6.466], [3.927, 1.689, 4.785], [3.63, 9.035, 5.428], [5.543, 6.936, 6.279], [0.15, 8.966, 5.872], [7.142, 0.014, 0.04], [6.177, 5.579, 9.282], [1.702, 8.019, 1.063], [4.437, 8.6, 2.646], [6.705, 5.167, 4.581], [6.124, 2.433, 9.912], [7.292, 8.454, 7.544], [2.937, 6.148, 3.474], [2.819, 3.612, 6.986]], "Hf": [[4.486, 8.067, 9.484], [7.402, 8.631, 4.454], [8.376, 1.161, 7.408], [1.588, 3.148, 2.602], [9.837, 2.291, 9.95]], "O": [[1.888, 8.519, 5.4], [6.42, 1.697, 6.896], [0.942, 9.392, 1.972], [6.091, 8.727, 6.149], [7.603, 2.591, 2.851], [1.292, 2.942, 6.521], [5.366, 5.174, 6.05], [0.132, 2.989, 4.015], [5.816, 3.627, 1.0], [9.335, 3.038, 8.057], [3.883, 7.389, 6.012], [4.18, 0.439, 6.009], [1.726, 5.964, 4.862], [1.84, 7.379, 2.786], [5.856, 9.468, 3.299], [9.741, 7.058, 0.767], [0.518, 7.569, 7.117], [6.79, 9.937, 8.392], [0.07, 1.713, 1.728], [3.343, 9.55, 3.704], [7.734, 1.784, 9.567], [1.195, 3.691, 0.451], [3.188, 3.689, 8.726], [4.151, 2.96, 6.099], [2.081, 5.212, 7.214], [8.517, 9.578, 1.026], [9.597, 7.692, 4.553], [8.333, 4.942, 3.574], [1.207, 8.702, 9.518], [9.539, 5.128, 5.877], [1.897, 6.273, 0.427], [0.373, 0.01, 4.277], [6.094, 7.005, 8.059], [9.598, 0.49, 8.915], [0.585, 5.054, 2.587], [6.267, 8.508, 0.323], [9.027, 1.828, 5.663], [6.122, 1.009, 1.085], [7.227, 3.679, 5.438], [8.522, 9.296, 6.385], [3.175, 4.44, 3.022], [8.448, 7.846, 8.763], [4.059, 9.488, 8.293], [0.075, 5.461, 8.836], [7.685, 7.558, 2.71], [4.435, 7.022, 3.355], [3.533, 8.53, 1.047], [5.857, 4.676, 3.132], [2.295, 1.927, 4.22], [8.858, 3.976, 0.764], [8.053, 0.252, 3.55], [4.75, 1.717, 9.028], [6.295, 3.993, 8.513], [4.528, 5.901, 9.85], [1.722, 1.447, 9.382], [3.353, 2.537, 1.407], [2.948, 7.122, 8.32], [7.025, 6.747, 5.215], [7.187, 5.902, 0.538], [0.845, 0.282, 6.774], [5.082, 2.055, 3.513]], "Ti": [[2.829, 5.542, 9.185], [5.909, 3.521, 6.724], [9.571, 0.174, 2.417], [0.177, 4.353, 7.251], [7.354, 4.283, 1.982], [0.154, 5.209, 0.8], [10.143, 7.362, 8.868], [10.071, 5.943, 4.272], [7.871, 7.613, 1.0]]}}, "run_times": ["melt and quench on the learned potential PET-MAD-S 1.6 (with VASP's single points, to correct its pressure), 6 runs (97 to 102 atoms): 4,084 to 8,357 s each on 4 vCPUs (AMD EPYC).", "r²SCAN+rVV10 relaxation in VASP, 6 runs (97 to 102 atoms): 232 to 506 s each on 16 vCPUs (AMD EPYC, Intel Xeon).", "r²SCAN response to a field in VASP, 4 runs (97 to 102 atoms): 499 to 1,028 s each on 16 vCPUs (AMD EPYC, Intel Xeon).", "r²SCAN+rVV10 force constants in VASP, 4 runs (97 to 102 atoms): 454 to 637 s each on 16 vCPUs (AMD EPYC, Intel Xeon).", "r²SCAN+rVV10 elastic constants in VASP, 6 runs (97 to 102 atoms): 626 to 4,300 s each on 16 vCPUs (AMD EPYC, Intel Xeon).", "HSE06 levels in VASP, 4 runs (97 to 102 atoms): 90 to 231 s each on 16 vCPUs (AMD EPYC, Intel Xeon).", "r²SCAN optical spectrum in VASP, 4 runs (97 to 102 atoms): 289 to 439 s each on 16 vCPUs (AMD EPYC, Intel Xeon)."]}